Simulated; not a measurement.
{"formula": "Rb2Au2TiS4", "space_group": "P4_2/mcm", "property": "electric field gradients and quadrupole couplings", "method": {"name": "r²SCAN+rVV10", "program": "dft", "known_error": "These runs use's own PAW data, which differ from the ground state's."}, "notes": ["The gradients are for atoms at rest. Vzz is the tensor's principal value of largest size. A coupling is the size of eQVzz/h, for the isotope's tabulated quadrupole moment Q (Stone, IAEA, INDC(NDS)-0833, 2021).", "Spin–orbit coupling is left out, which can move the gradients at and beside Au. In our tests it moved some heavy elements' by next to nothing, and Bi's in Bi₂Se₃ by over half.", "The remaining notes are on the crystal's structure and ground state.", "The gap in r²SCAN+rVV10 is typically 20 to 30% too narrow, by our tests."], "values": {"sites": {"Rb": {"Vzz_1e21_V_per_m2": -1.68, "asymmetry": 0.32, "isotope": "87Rb", "quadrupole_coupling_size_MHz": 5.42, "highest_NQR_line_MHz": 2.76}, "Au": {"Vzz_1e21_V_per_m2": -11.0, "asymmetry": 0.25, "Vzz_axis": "at right angles to c", "isotope": "197Au", "quadrupole_coupling_size_MHz": 145, "highest_NQR_line_MHz": 73.4}, "Ti": {"Vzz_1e21_V_per_m2": -1.03, "asymmetry": 0.0, "isotope": "49Ti", "quadrupole_coupling_size_MHz": 6.17, "highest_NQR_line_MHz": 1.32}, "S": {"Vzz_1e21_V_per_m2": 7.69, "asymmetry": 0.59, "isotope": "33S", "quadrupole_coupling_size_MHz": 12.9, "highest_NQR_line_MHz": 6.82}}}, "structure": {"cell": {"a": 5.861, "c": 13.062}, "sites": [["Rb", "4i", 0.2694, 0.2694, 0], ["Au", "4e", 0, 0.5, 0.25], ["Ti", "2b", 0, 0, 0.25], ["S", "8o", 0.2211, 0.2211, 0.3569]], "relaxed_in": "r²SCAN+rVV10", "starting_structure": "a calculated one from the Open Quantum Materials Database"}, "ground_state": {"method": "r²SCAN+rVV10", "program": "dft", "energy_above_hull_meV_per_atom": 44, "magnetic_order": "none"}, "notes_on_the_results": {"notes": ["By Löwdin's projections in the DFT code, Au's d orbitals hold 9.71 electrons, and dxy + dx²−y² − (dxz + dyz)/2 − dz² is +0.04, with z along the axis of Vzz. These counts move charge from anions to cations, so they compare only between sites with like neighbours, and to about 0.03 electron. A positive imbalance makes Vzz more positive, but uneven p orbitals, which aren't counted, often outweigh it.", "The gradient at Au is less sure than the known error says. Those of linear gold(I) were 11 to 38% too small, and those of square-planar gold(III) up to 1.9 mm/s off, most of all where the measured one is near zero."]}, "run_times": {"this_property": ["r²SCAN+rVV10 single point with electric field gradients (18 atoms, 100 k-points): 18 s on 4 vCPUs (Intel Xeon).", "r²SCAN+rVV10 single point (18 atoms, 100 k-points): 39 s on 4 vCPUs (Intel Xeon).", "Together these used 3.8 vCPU-minutes."]}}